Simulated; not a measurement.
{"formula": "C4H7N3O4S", "space_group": "P2_1/c", "property": "refractive index and optical absorption", "method": {"name": "r²SCAN+rVV10 by independent particles, moved to HSE06's gap, without excitons, local fields, phonons or spin–orbit coupling", "program": "dft", "known_error": "In our tests on three crystals of molecules or rare-gas atoms the refractive index was 6 to 9% too high, partly because their relaxed cells are denser than the measured ones."}, "notes": ["Local fields, which are strong in a molecule or a molecular ion, would lower the index most along its bonds, and can halve the birefringence, though they hardly changed a carbonate's.", "The onsets rest on HSE06's gap, which is too narrow in such crystals, and leave out excitons, which lower a real edge and so take back much of that error, or reverse it. In our two tests, that gap lay 0.3 and 0.4 eV above the measured edge of absorption.", "Coordinates of k are in the reciprocal axes of the conventional cell.", "The remaining notes are on the crystal's structure and ground state.", "In a crystal of molecules, the gap in r²SCAN+rVV10 was typically 35 to 45% narrower than by G₀W₀ in our tests."], "structure": {"cell": {"a": 7.963, "b": 5.025, "c": 18.677, "beta": 112.5}, "sites": [["C", "4e", 0.0409, 0.2124, 0.4226], ["C", "4e", 0.2013, 0.6648, 0.9081], ["C", "4e", 0.2749, 0.0474, 0.5286], ["C", "4e", 0.3084, 0.6579, 0.9854], ["H", "4e", 0.0073, 0.5085, 0.1809], ["H", "4e", 0.1168, 0.479, 0.5729], ["H", "4e", 0.1732, 0.6205, 0.6657], ["H", "4e", 0.212, 0.6898, 0.3674], ["H", "4e", 0.3557, 0.0668, 0.59], ["H", "4e", 0.4131, 0.8033, 0.0126], ["H", "4e", 0.4476, -0.0333, 0.2803], ["O", "4e", 0.1332, 0.104, 0.7731], ["O", "4e", 0.3218, 0.0205, 0.2767], ["O", "4e", 0.3508, 0.0681, 0.7124], ["O", "4e", 0.4575, 0.0829, 0.8536], ["N", "4e", 0.0711, 0.0198, 0.378], ["N", "4e", 0.0907, 0.6128, 0.6088], ["N", "4e", 0.1448, 0.2274, 0.4989], ["S", "4e", 0.3185, 0.1639, 0.7806]], "relaxed_in": "r²SCAN+rVV10", "starting_structure": "a measured one from the Crystallography Open Database"}, "values": {"refractive_index_at_long_wavelengths": 1.71, "electronic_permittivity": 2.93, "refractive_index_at_589_nm": 1.75, "refractive_index_at_589_nm_by_polarisation": {"at 24° from a": 1.67, "along b": 1.74, "at 47° from c": 1.83}, "birefringence_at_long_wavelengths": 0.148, "birefringence_at_589_nm": 0.16, "abbe_number": 27, "onset_of_direct_absorption_at_1_per_μm_eV": 4.18, "onset_above_band_gap_eV": 0.13, "onset_of_direct_absorption_at_10_per_μm_eV": 4.34, "direct_absorption_at_589_nm_per_μm": 0, "efficiency_of_an_ideal_solar_cell_0.5_μm_thick_by_direct_absorption_percent": 0.0}, "ground_state": {"method": "r²SCAN+rVV10", "program": "dft", "energy_above_hull_meV_per_atom": 146, "magnetic_order": "none"}, "notes_on_the_results": {"notes": ["Every transition is moved up by 0.86 eV, which makes the least direct gap 4.18 eV, as in HSE06. The band gap in HSE06 is 4.05 eV, and without phonons nothing is absorbed between the two.", "The transition across r²SCAN+rVV10's least direct gap, at a point near k = (0.11, 0.33, −0.28), is weak: its Kane energy 2|p|²/m is 0.05 eV, as a mean over polarisations. Several states lie at each end, and the Kane energy is summed over those at one end. The first transition at that point whose mean Kane energy is 1 eV or more lies 1.59 eV higher.", "Some polarisation reaches 1 per μm at 4.18 eV, and at 4.31 eV all of them do, a spread of 0.13 eV. The first polarisation lies at 9° from c and the last at 42° from a, 80° apart.", "Up to 11 eV, the mean ε₂, smoothed by 0.1 eV, has 5 peaks, of which the lowest in energy and the most prominent are 2.0 at 4.5 eV, 3.3 at 5.9 eV, 1.5 at 6.8 eV and 1.2 at 8.7 eV.", "The remaining notes are on the crystal's structure and ground state.", "Its volume ends 7% smaller than in the measured structure from which it began. The calculation leaves out thermal and zero-point expansion."]}, "run_times": {"this_property": ["HSE06 single point with band energies (76 atoms, 8 k-points, bands at 6 k-points): 37 s on 16 vCPUs (AMD EPYC).", "r²SCAN+rVV10 single point with independent-particle optics (76 atoms, 24 k-points, 310 bands, k·p interpolation between the k-points): 94 s on 16 vCPUs (Intel Xeon).", "r²SCAN+rVV10 single point with independent-particle optics (76 atoms, 24 k-points, 1 k-point for the optics, 104 empty bands): 25 s on 16 vCPUs (AMD EPYC).", "Together these used 42 vCPU-minutes."]}}